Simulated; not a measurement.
{"subject": "Diffusion of one Mo adatom on two layers of pseudomorphic W on Ta(110)", "series": ["Adatoms on two layers of pseudomorphic W on Ta(110), in which the adatom changes", "Mo adatoms on Ta(110), with a pseudomorphic cap beneath them, in which the cap changes"], "substrate": "The cell has Ta₄₈W₃₂ and one adatom, in 11.41 × 11.41 Å at 109°, and is 24.8 Å high. It was cut from the bcc crystal (a = 3.294 Å in r²SCAN+rVV10), with close-packed rows along x, and its lowest 32 atoms are held. The added element's arrangement is a chosen model, begun on the sites that continue the metal's own stacking, and wasn't compared with others, such as mixed, clustered or misfitted ones. The clean slab was relaxed in each semilocal method, also from one random shake, which found nothing lower by over 0.02 eV. No other reconstruction was tried, whatever the real face does.", "method": {"r²SCAN+rVV10": "Plane-wave PAW in the DFT code, with a cutoff of 450 eV (the middle of a smooth one), 3 × 3 k-points centred on Γ, Gaussian smearing of 0.15 eV extrapolated to zero, and a dipole correction. Sites and saddles were run without spin, unless a test of each found a lower magnetic state. Each site and saddle is converged to 0.03 eV/Å on DFT's own forces, and each saddle's DFT curvature along its path is negative or nearly zero, unless a doubt says otherwise. Forces had an SCF tolerance of 1e-6 eV an atom, which is looser than the default. Each energy had the default, and the program's search for lower electronic states.", "PBEsol": "Converged in the same way at its own lattice constant (-0.4%), with a cutoff of 420 eV. Its points began at r²SCAN+rVV10's, and it had no search of its own for other sites or paths.", "RPBE": "Converged in the same way at its own lattice constant (+1.4%), with a cutoff of 420 eV. Its points began at r²SCAN+rVV10's, and it had no search of its own for other sites or paths.", "search": "The learned potential PET-MAD-S v1.6.0 and then PET-OMAD-S v1.0.0, corrected to this case's 8 r²SCAN+rVV10 points, proposed the structures. From 6 unlike places it found 1 site and traced 2 paths between sites, and 1 exchange with one surface atom, of which DFT followed the lowest if it came within about 0.6 eV of the hops. Every energy here is DFT's, but which sites a saddle joins, and the stability of each point in other directions, rest on that corrected potential. An exchange that DFT didn't follow can still end far below the adatom's lowest site.", "left_out": "The energies have no zero-point or thermal part, and no spin–orbit coupling. The cell is neutral, and the surface has no defects but those named."}, "known_errors": ["No measurement on a strained, capped, alloyed or partly covered metal was compared. Against 87 measured barriers on flat faces, mostly of metals, r²SCAN+rVV10's median error is 26% (0.08 eV), more often too high than too low, which misses our mark of 20%. Between cases that share an adatom or a substrate and differ by over 0.1 eV, it has the right order in 169 of 186 pairs, with a mean error of 47% of the mean difference. The measurements have errors too, and those of different laboratories sometimes differ severalfold. On the 67 that all three have, the median errors are 25% in r²SCAN+rVV10, 26% in PBEsol and 19% in RPBE.", "Against 26 measured adsorption energies of metal atoms, nearly all on metals, r²SCAN+rVV10's median error is 26% (0.53 eV; always guessing the measured median gives 15%), and it binds too strongly in 21. That misses our mark of 10%.", "A harder search from other starts, begun on another potential, was made for 24 random cases of this sort. It changed none of 31 barriers by over 0.03 eV, and 2 more had a value in only one of the searches. Rearranged structures are only met by chance, and it met one over 0.1 eV below the usual search's lowest in 1 of those cases. In one its lowest site was 1.6 eV (20%) higher.", "In 15 random cases on flat metals, two more layers with a finer k-mesh and more vacuum changed barriers by a mean of 0.01 eV (2% of their mean size) and at most 0.03 eV, and adsorption energies by a mean of 0.04 eV (1% or less of their mean size) and at most 0.14 eV. In 1 case the larger cell gave no barrier. In one more the two cells' lowest sites were unlike structures, 2.8 eV apart.", "In 11 random cases on flat metals, a wider cell changed barriers by a mean of 0.01 eV (3% of their mean size) and at most 0.07 eV, and adsorption energies by a mean of 0.04 eV (1% of their mean size) and at most 0.11 eV. In one more the two cells' lowest sites were unlike structures, 1.1 eV apart."], "meanings": "An adsorption energy is from the clean slab and the free atom, and is negative where the atom binds. A barrier for hopping is the highest saddle on the lowest route that was found from the adatom's lowest site to a copy of it, less that site's energy. A structure counts as rearranged, and not as a site, if an atom of the slab has left its place, or if the adatom lies over 2 Å below where it would touch the slab from above (by covalent radii).", "energies_eV": {"barrier for hopping, in the easiest direction": {"r²SCAN+rVV10": 0.838, "PBEsol": 0.85, "RPBE": 0.809}, "adsorption energy": {"r²SCAN+rVV10": -5.088, "PBEsol": -6.094, "RPBE": -4.925}}, "agreement_between_methods": ["The barrier for hopping spans 0.041 eV among these 3 methods, or 5% of their mean size.", "The adsorption energy spans 1.169 eV among these 3 methods, or 22% of their mean size.", "They agree on the sign of each energy that more than one of them gives."], "rates_per_second": {"about": "At 25, 100, 250 and 400 °C, for crossing one copy of that saddle from the site that its barrier counts from, by transition-state theory with no tunnelling or recrossing. Every method takes r²SCAN+rVV10's prefactors, which treat the adatom alone, on a held slab, as a quantum harmonic oscillator. The prefactors haven't been checked against measurements, and an error of 0.1 eV in a barrier changes a rate 49-fold at 25 °C and 5.6-fold at 400 °C.", "hopping, in the easiest direction": {"prefactor": "1.7e12, 1.7e12, 1.7e12, 1.7e12 (from vibrations of 1.6, 4.7 and 7.2 THz at the site, and 4.3 and 7.4 THz across the saddle)", "r²SCAN+rVV10": "1.2e-2, 8.2e0, 1.4e4, 9.1e5", "PBEsol": "7.3e-3, 5.7e0, 1.1e4, 7.4e5", "RPBE": "3.6e-2, 2.0e1, 2.8e4, 1.5e6", "fastest_over_slowest": "4.9, 3.6, 2.5, 2"}}, "routes_in_r²SCAN+rVV10": {"barrier for hopping, in the easiest direction": "Routes of this height span the whole plane. On the corrected potential one of them has 1 move, of 2.9 Å, and advances by (-2.9, 0.0) Å."}, "sites_and_saddles_in_r²SCAN+rVV10": {"lowest site": {"place": "a long bridge (the lattice's own site)", "nearest_neighbours_A": "2 W at 2.45, 1 W at 2.80, 1 W at 2.81", "height_over_the_clean_slab's_outermost_atom_A": 1.76, "most_displaced_atom_of_the_slab": "W, by 0.12 Å", "adatom's_Bader_charge_e": -0.15, "adatom's_Hirshfeld_moment_muB": 0.0, "change_in_the_work_function_eV": -0.43, "atoms_around_the_adatom_A": "Mo 0.00 0.00 0.00; W 0.98 1.38 -1.77; W -0.98 -1.38 -1.77; W -1.84 1.30 -1.66; W 1.85 -1.31 -1.66; W 0.00 0.00 -3.85"}, "saddle of the hop": {"energy_over_the_lowest_site_eV": 0.838, "place": "a short bridge", "nearest_neighbours_A": "2 W at 2.38", "height_over_the_clean_slab's_outermost_atom_A": 1.84, "most_displaced_atom_of_the_slab": "W, by 0.10 Å", "adatom's_Bader_charge_e": -0.05, "adatom's_Hirshfeld_moment_muB": 0.0, "change_in_the_work_function_eV": -0.4, "adatom's_rough_share_of_the_motion_along_the_path": 0.93, "atoms_around_the_adatom_A": "Mo 0.00 0.00 0.00; W 0.48 -1.42 -1.85; W -0.48 1.42 -1.85; W 2.31 1.31 -1.78; W -2.31 -1.31 -1.78; W 3.32 -1.36 -1.81; W -3.32 1.35 -1.81; W 1.43 0.03 -3.89; W -1.43 -0.04 -3.89"}}, "clean_surface": {"work_function_eV": {"r²SCAN+rVV10": 4.76, "PBEsol": 4.71, "RPBE": 4.47}, "top_layer's_d_band_centre_from_the_Fermi_level_eV": {"r²SCAN+rVV10": {"W": 0.22}}}, "free_atom": {"moment_muB": {"r²SCAN+rVV10": 6.0, "PBEsol": 6.0, "RPBE": 6.0}}, "run_times": ["r²SCAN+rVV10 relaxation of a bulk metal in the DFT code (1 atoms): 12 s on 8 vCPUs (AMD EPYC).", "r²SCAN+rVV10 relaxation of a clean slab (80 atoms): 1,236 s on 16 vCPUs (AMD EPYC).", "search for sites and paths on the learned potential PET-MAD-S v1.6.0 (81 atoms): 187 s on 8 vCPUs (AMD EPYC).", "r²SCAN+rVV10 single points that steer the search in the DFT code, 3 runs (81 atoms): 112 to 1,081 s each on 16 vCPUs (AMD EPYC, AMD EPYC 9755, Intel Xeon).", "search for sites and paths on the learned potential PET-OMAD-S v1.0.0, corrected to the DFT points so far, 3 runs (81 atoms): 143 to 171 s each on 8 vCPUs (AMD EPYC).", "r²SCAN+rVV10 points that settle a minimum, and its search for lower states, in the DFT code (81 atoms): 1,785 s on 16 vCPUs (AMD EPYC).", "r²SCAN+rVV10 points that settle a saddle, and its search for lower states, in the DFT code (81 atoms): 1,344 s on 16 vCPUs (AMD EPYC).", "r²SCAN+rVV10 single point of a clean slab, with the search for lower states, in the DFT code (80 atoms): 2,513 s on 16 vCPUs (Intel Xeon).", "r²SCAN+rVV10 states of a free atom in the DFT code (1 atoms): 25 s on 8 vCPUs (AMD EPYC).", "r²SCAN+rVV10 single points for the adatom's vibrations in the DFT code, 2 runs (81 atoms): 550 to 748 s each on 16 vCPUs (Intel Xeon).", "PBEsol relaxation of a bulk metal in the DFT code (1 atoms): 8 s on 8 vCPUs (AMD EPYC).", "PBEsol relaxation of a clean slab, 2 runs (80 atoms): 43 to 527 s each on 16 vCPUs (AMD EPYC).", "PBEsol single point of a clean slab, with the search for lower states, in the DFT code (80 atoms): 1,170 s on 16 vCPUs (Intel Xeon).", "PBEsol states of a free atom in the DFT code (1 atoms): 10 s on 8 vCPUs (AMD EPYC).", "PBEsol points that settle a minimum, and its search for lower states, in the DFT code (81 atoms): 2,090 s on 16 vCPUs (Intel Xeon).", "PBEsol points that settle a saddle, and its search for lower states, in the DFT code (81 atoms): 1,317 s on 16 vCPUs (AMD EPYC 9755).", "RPBE relaxation of a bulk metal in the DFT code (1 atoms): 9 s on 8 vCPUs (AMD EPYC).", "RPBE relaxation of a clean slab, 2 runs (80 atoms): 52 to 631 s each on 16 vCPUs (AMD EPYC).", "RPBE single point of a clean slab, with the search for lower states, in the DFT code (80 atoms): 682 s on 16 vCPUs (AMD EPYC).", "RPBE states of a free atom in the DFT code (1 atoms): 9 s on 8 vCPUs (AMD EPYC).", "RPBE points that settle a minimum, and its search for lower states, in the DFT code (81 atoms): 783 s on 16 vCPUs (AMD EPYC).", "RPBE points that settle a saddle, and its search for lower states, in the DFT code (81 atoms): 1,405 s on 16 vCPUs (Intel Xeon)."]}